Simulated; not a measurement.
{"formula": "K4PdPu3O12", "space_group": "Im-3m", "property": "magnetic ground state among collinear orders", "method": {"name": "r²SCAN+U (U = 1 eV on Pu)", "program": "dft", "known_error": "Our tests don't give its error for the magnetic order of a compound of Np or Pu, and it can choose the wrong order, or give one to a crystal that really has none."}, "notes": ["The moments are spins alone, and a site's is that within a sphere whose radius is about 0.4 of its atom's shortest bond.", "A label such as O1 counts that element's sites, in the structure's order.", "The values with spin–orbit coupling rest on a further run, with no atom moved and the spins started along c. All the others leave it out. A small change in an actinide's spin doesn't show that the coupling matters little.", "The moments on plutonium are the spins alone, without the orbital moment, which opposes the spin and is usually as large or larger. The real moments on plutonium, and their order, may be quite different, or they may vanish."], "caution": "Some of these results are doubtful; see the notes after them.", "values": {"magnetic_order": "ferromagnetic", "kind_of_order_is_decided_in_this_method": true, "net_moment_μB_per_formula_unit": 8.0, "magnetisation_T": 0.31, "site_moments_μB": {"Pd": 1.06, "Pu": 2.19, "O1": -0.1, "O2": -0.1}, "with_spin_orbit": {"sizes_of_spin_moments_μB": {"Pd": 1.05, "Pu": 2.02}, "net_spin_moment_μB_per_formula_unit": 7.66}, "without_it_on_the_same_k_points": {"sizes_of_spin_moments_μB": {"Pd": 1.06, "Pu": 2.19}, "net_spin_moment_μB_per_formula_unit": 8.0}, "list_of_orders": [{"order": "parallel spins", "energy_meV_per_magnetic_atom": 0}, {"order": "spins opposed in none of the Pd–Pu pairs at 4.20 Å, all of the Pu–Pu pairs at 4.20 Å and all of the Pd–Pu pairs at 5.94 Å", "energy_meV_per_magnetic_atom": 19.8}, {"order": "spins opposed in 1/6 of the Pd–Pu pairs at 4.20 Å, 1/6 of the Pu–Pu pairs at 4.20 Å and 1/3 of the Pd–Pu pairs at 5.94 Å", "energy_meV_per_magnetic_atom": 35}]}, "structure": {"cell": {"a": 8.401}, "sites": [["K", "8c", 0.25, 0.25, 0.25], ["Pd", "2a", 0, 0, 0], ["Pu", "6b", 0, 0.5, 0.5], ["O", "12d", 0.25, 0, 0.5], ["O", "12e", 0.2665, 0, 0]], "relaxed_in": "r²SCAN+U (U = 1 eV on Pu)", "starting_structure": "a calculated one from the Alexandria database"}, "ground_state": {"method": "r²SCAN+U", "program": "dft", "energy_above_hull_meV_per_atom": 69}, "notes_on_the_results": {"notes": ["By their coarse meshes of k-points, the list's energies can be several meV off.", "The pairs that O bridges at over 140° are Pd–O–Pu at 4.20 Å (180°); and Pu–O–Pu at 4.20 Å (180°).", "This is the lowest state found from nine collinear starts. The list's distances and energies, per Pd or Pu atom, are from rougher runs with fewer k-points, on the structure relaxed from parallel spins. With the two compared states relaxed and with the full k-points, the best other state lies 18.5 meV per Pd or Pu atom higher. The list leaves out further states, from +71 up.", "The electrons with a U may settle in several states, and this is the lowest that a search found in this cell. The orbitals with a U have less symmetry than the starting structure, and the atoms were free to follow.", "The crystal has moments on Pd, which has no U, and in our tests on such compounds the gap in r²SCAN+U was typically a third of HSE06's."]}}